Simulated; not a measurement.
{"formula": "HfPd2Pt5", "space_group": "Fmmm", "property": "Bader charges", "method": {"name": "r²SCAN, with Bader's analysis of the density", "program": "our DFT code", "known_error": "In our tests on over 100 crystals, our DFT code's and VASP's mean charges of an element differed by 0.01 e in the median, and by about 0.3 e at most, in perchlorates, where our DFT code's match a calculation with all the electrons."}, "notes": ["Sites are numbered by element in the order of the structure's list, and are given only where an element's atoms differ by 0.05 e or more.", "A Bader charge is not an oxidation state: in a salt it's usually smaller, and in an alloy it also counts how the atoms share the space.", "Our own script averages the atoms' charges, and gives any maximum of the density on a bond between two like atoms of a non-metal or metalloid to those atoms.", "Electrons between the atoms, as in an electride, count as an atom's unless the density has a maximum there.", "The values leave out spin–orbit coupling."], "values": {"mean_charges_e": {"Hf": 1.98, "Pd": -0.01, "Pt": -0.39}, "charges_of_unlike_sites_e": {"Pt1": -0.31, "Pt2": -0.41}, "mean_basin_volumes_Å3": {"Hf": 11.3, "Pd": 14.5, "Pt": 16.9}}, "structure": {"cell": {"a": 5.598, "b": 7.907, "c": 11.294}, "sites": [["Hf", "4a", 0, 0, 0], ["Pd", "8i", 0, 0, 0.2514], ["Pt", "4b", 0, 0, 0.5], ["Pt", "16j", 0.25, 0.25, 0.1252]], "relaxed_in": "r²SCAN", "starting_structure": "a calculated one from the Alexandria database"}, "ground_state": {"method": "r²SCAN", "program": "our DFT code", "energy_above_hull_meV_per_atom": 29, "magnetic_order": "none"}, "run_times": {"this_property": ["Our DFT code, r²SCAN single point with Bader charges (8 atoms, 800 k-points): 37 s on 4 vCPUs (AMD EPYC)."]}}